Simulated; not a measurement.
{"formula": "Rb2UZrO6", "space_group": "Fm-3m", "property": "refractive index and optical absorption", "method": {"name": "r²SCAN with spin–orbit coupling, by independent particles, with the shift that would give HSE06's gap without the coupling, and without excitons, local fields or phonons", "program": "dft", "known_error": "In our tests it missed 15 measured gaps of compounds of Tl, Pb or Bi by 0.4 eV on average, mostly too low, and eight refractive indices were 4% too high."}, "notes": ["Each transition is smeared by 0.1 eV, which limits how well an onset is placed.", "The remaining notes are on the crystal's structure and ground state.", "Where empty 5f levels set the gap, that in r²SCAN can be far narrower than a hybrid functional's, and we haven't tested it against measurement.", "With spin–orbit coupling a gap in r²SCAN is usually too narrow, so it needn't be nearer the real one than the gap without."], "caution": "Some of these results are doubtful; see the notes after them.", "structure": {"cell": {"a": 8.45}, "sites": [["Rb", "8c", 0.25, 0.25, 0.25], ["U", "4a", 0, 0, 0], ["Zr", "4b", 0.5, 0.5, 0.5], ["O", "24e", 0.2486, 0, 0]], "relaxed_in": "r²SCAN", "starting_structure": "a calculated one from the Alexandria database"}, "values": {"refractive_index_at_long_wavelengths": 2.06, "electronic_permittivity": 4.23, "refractive_index_at_589_nm": 2.12, "abbe_number": 22, "onset_of_direct_absorption_at_1_per_μm_eV": 3.55, "onset_above_band_gap_eV": 0.08, "onset_of_direct_absorption_at_10_per_μm_eV": 4.35, "direct_absorption_at_589_nm_per_μm": 0, "efficiency_of_an_ideal_solar_cell_0.5_μm_thick_by_direct_absorption_percent": 1.0}, "ground_state": {"method": "r²SCAN", "program": "dft", "energy_above_hull_meV_per_atom": 30, "magnetic_order": "none"}, "notes_on_the_results": {"notes": ["Every transition is moved up by 1.52 eV, which without the coupling would make the least direct gap 3.77 eV, as in HSE06. The coupling narrows r²SCAN's least direct gap by 0.27 eV, to 1.98 eV, which the shift makes 3.50 eV. It narrows r²SCAN's band gap by 0.30 eV, and the same change turns the 3.77 eV in HSE06 into 3.47 eV.", "Up to 10 eV, the mean ε₂, smoothed by 0.1 eV, has peaks of 3.1 at 4.8 eV, 4.7 at 6.1 eV and 6.2 at 7.5 eV.", "Without the coupling, by the same functional and shift, absorption would reach 1 per μm at 4.25 eV, which is 0.48 eV above its band gap of 3.77 eV; the index at 589 nm would be 2.13; the Abbe number would be 22.7; a film's efficiency would be 0.0%.", "With an empty 5f shell, the real absorption can begin far under HSE06's gap. UO₃'s begins about 1 eV under it (Wei et al., Chem. Sci. 16, 6744, 2025), and uranyl salts absorb from 2.5 eV (Skrodzki et al., Sci. Rep. 8, 11629, 2018), though our HSE06 gives UO₂F₂ a gap of 5.0 eV. r²SCAN misplaces the f levels of uranium, so the transitions from or to them are unreliable."]}, "run_times": {"this_property": ["HSE06 single point with band energies (10 atoms, 4×4×4 k-mesh, bands at 2 k-points): 40 s on 16 vCPUs (Intel Xeon).", "r²SCAN+SOC single point with band energies (10 atoms, 4×4×4 k-mesh, with a search for the band edges over many further k-points): 8 s on 16 vCPUs (Intel Xeon).", "r²SCAN+SOC single point with independent-particle optics (10 atoms, 5×5×5 k-mesh, 30×30×30 k-mesh for the optics, 100 empty bands): 17 min on 16 vCPUs (AMD EPYC).", "r²SCAN single point with independent-particle optics (10 atoms, 5×5×5 k-mesh, 30×30×30 k-mesh for the optics, 90 bands): 44 s on 16 vCPUs (Intel Xeon).", "r²SCAN single point with independent-particle optics (10 atoms, 5×5×5 k-mesh, 90 bands, k·p interpolation between the k-points): 36 s on 4 vCPUs (Intel Xeon).", "Together these used 4.9 vCPU-hours."]}}